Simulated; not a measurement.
{"property": "binding of a point defect to a dislocation", "host": "SiC", "host_structure": "4H", "dislocation": "basal 30° Shockley partial", "burgers_vector": "1/3⟨1-100⟩, 1.78 Å long", "line": "⟨11-20⟩", "glide_plane": "(0001)", "core": "Si core", "form": "glide set, with its core atoms paired along the line", "defect": "N in place of Si", "series": ["Substitutes for Si, and its vacancy, at the basal 30° Shockley partial (Si core) in 4H-SiC, by defect", "N in place of Si at the dislocations of 4H-SiC, by dislocation"], "definition": "The defect's energy in the perfect crystal less that at its best place found at the core, each over the same cell without it, so that a positive value means attraction. The defect is defined by the atoms added and removed, and may take any shape. The main value has the Fermi level at the middle of each method's own gap, and on each side the charge that HSE06 makes stable there, among those found. The cores' own bands keep their filling. The guest has left its site and is bonded to Si, as when it changes places with a neighbour, both at the core and in the perfect crystal. No start had the guest and that neighbour far apart, which may be lower still.", "cell": "A periodic cell of 896 atoms, 12.3 Å long along the line, has two straight dislocations of opposite sign, joined by a ribbon of single Shockley stacking fault. Each lies 17 Å from the nearest other, and the cell was strained to cancel its mean stress, except along the line. The two cores are chemically unlike. One dislocation takes the defect.", "method": "Plane-wave PAW DFT in our DFT code, at 0 K, with no vibrations or spin–orbit coupling. Every run has a cutoff of 330 eV (the middle of its fade, and below the program's default for many elements) and Gaussian smearing of 0.01 eV. r²SCAN relaxed the structures, at its own lattice. The values in HSE06 and a dielectric-dependent r²SCAN hybrid (15.1% exact exchange, which is 1/ε∞ in r²SCAN) are single points on those. Each supercell's energy follows our DFT code's search for lower electronic states, magnetic ones included. The reference is a perfect supercell of 896 atoms with the same length along the line. Forces are under 0.02 eV/Å, at the k-point (¼, ¼, ¼). Charged cells have Kumagai and Oba's correction, with r²SCAN's static permittivity (a mean of 10.0), and the two cells are aligned by the potential at the atoms farthest from the cores. A charge counts only where our own test finds its carriers bound to the defect, and not spread through the cell or along a core. A carrier that only a hybrid's own relaxation would trap is missed.", "search": "At the core the learned potential PET-MAD made 62 relaxations, from unlike sites and from random leaps. At each charge of the main search another learned potential relaxed 42 starts. DFT relaxed 25 structures: the lowest of those and some sites picked for their strain or bonding, and at other charges its own lowest and some with a bond opened, and some in which the guest had changed places with a neighbour, on selected bonds only. The perfect crystal was searched likewise, with 15 in DFT, some from such a change of places.", "known_errors": "This kind of calculation missed its small check against measurements. In Si, r²SCAN binds neutral O 44% and neutral B 90% more strongly than measured, and neutral Au 53% more weakly, though measurements average over sites. A weaker check of sites, mostly against images of nitride alloys, passed with 9 of 10: in eight cases in GaN, AlN and diamond (four from one experiment) r²SCAN puts the solute on the observed side of the core, as its size alone would, and in GaN it picks the dislocation that gathers more Al, but not the one that gathers more Mg. Binding energies in other hosts, and the charge levels, are unchecked. In 15 repeats, a cell with 1.8 times the atoms changed r²SCAN's binding by 0.025 eV (3%) on average, and by up to 0.08 eV (20%) for a charged dopant in GaAs. In 5, a longer line changed it by 0.016 eV (1%) on average. In 29 random cases, two searches from different seeds, one twice as wide and neither with exchanges of atoms, gave main values within 0.05 eV in 25. For a vacancy and an interstitial in SiC they differed by 0.6 and 0.7 eV (19 and 66%). In 6 cases the energy at some charge differed by over 0.1 eV, so the other charges and the levels are less sure. On 67 bindings in 14 semiconductors, r²SCAN in VASP differed by 0.024 eV (2%) on average, and at most by 0.18 eV (43%), for Cu in InP. That leaves out five in which VASP ended in another spin state, and those in which it gave no value. In 58 tests of r²SCAN, PBEsol and RPBE on small cells, these settings gave forces within 0.5% of those at 600 eV with the default cores.", "charge": {"at_the_core": 0, "in_the_perfect_crystal": 1}, "binding_energy_eV": {"r²SCAN": 1.93, "HSE06": 1.76, "dielectric-dependent r²SCAN hybrid": 2.01}, "agreement": "All find attraction. They span 0.25 eV, or 13% of their mean size.", "by_charge": {"+1": {"r²SCAN at the core": "3 Si at 1.76–1.82 Å, 0.0 μB", "r²SCAN in the perfect crystal": "3 Si at 1.78 Å, 0.0 μB", "binding_eV": {"r²SCAN": 1.8, "HSE06": 1.76}}, "0": {"r²SCAN at the core": "3 Si at 1.75–1.81 Å, 1.0 μB", "r²SCAN in the perfect crystal": "3 Si at 1.77 Å, 1.0 μB", "binding_eV": {"r²SCAN": 1.99, "HSE06": 1.95}}, "−1": {"r²SCAN at the core": "3 Si at 1.74–1.81 Å, 0.0 μB", "r²SCAN in the perfect crystal": "3 Si at 1.76–1.77 Å, 0.0 μB", "binding_eV": {"r²SCAN": 2.1, "HSE06": 2.03}}}, "charge_levels": {"about": "Transitions between the charges that count, in eV above the perfect crystal's valence edge, so with no shallow, hydrogen-like ones. HSE06 has only the charges that r²SCAN makes stable, or nearly so, in or near its gap, at the core or in the crystal. The core's are given only within the window in which the clean core stays neutral, as judged by the clean array's bands and by opening a bond to trap two carriers.", "r²SCAN": {"crystal's_gap": 2.61, "in_the_perfect_crystal": {"+1/0": 1.36, "0/−1": 2.48}, "window": [0.44, 2.44], "at_the_core": {"+1/0": 1.17, "0/−1": 2.37}, "binding_eV_with_the_Fermi_level_at_the_window's_ends": [1.8, 2.06]}, "HSE06": {"crystal's_gap": 3.14, "in_the_perfect_crystal": {"+1/0": 1.76, "0/−1": 2.84}, "window": [0.72, 2.96], "at_the_core": {"+1/0": 1.57, "0/−1": 2.77}, "binding_eV_with_the_Fermi_level_at_the_window's_ends": [1.76, 2.03]}}, "by_place": {"about": "r²SCAN's binding at each unlike place that it relaxed, with the charge +1 there and in the perfect crystal. In the crystal the guest has changed places with a neighbour, so a place where it has kept its site is omitted, unless that is the best. Where the guest has left its site, x and y are its own, and the volume is that site's. The crystal has hexagonal and cubic sites, and the reference is the lower, so a place of the other sort includes their difference.", "columns": ["x from the core's middle (Å)", "y", "the clean site's volume (% over the crystal's)", "nearest atoms", "binding (eV)"], "rows": [[1.9, -0.5, 11.6, "3 Si at 1.76–1.82 Å", 1.8], [-1.7, -0.4, 11.1, "3 Si at 1.77–1.82 Å", 1.69], [0.1, 2.1, 11.1, "1 C + 3 Si at 1.78–1.88 Å", 1.1], [-1.4, -0.3, 11.6, "1 C + 3 Si at 1.69–1.97 Å", 0.87], [0.0, 2.2, -2.9, "3 Si at 1.78–1.80 Å", 0.1]]}, "structures_in_r²SCAN": {"about": "Of the main states. Atoms are given in Å from the guest, with z along the line, and at the core y normal to (0001). The crystal's nearest neighbours are 1.89 Å apart. A Löwdin charge depends on its basis, and suits only a comparison of the two places.", "clean_core": {"period_ang": 6.16, "in_6.16_ang_of_line": {"rings_of_3_4_5_or_7_atoms": {"5": 3}, "atoms_without_their_four_usual_neighbours": {"Si bonded to 3 C and 1 Si": 2}}, "shortest_and_longest_bonds_ang": {"Si–C": [1.83, 1.99], "Si–Si": [2.36, 2.36]}, "least_and_greatest_bond_angle_deg": [91, 124]}, "at_the_core": {"ang_from_the_core's_middle": 2.0, "side": "away from the extra half-plane (stretched)", "clean_site's_Voronoi_volume_percent_over_the_crystal's": 11.6, "clean_site's_neighbours": {"C": 3, "Si": 1}, "electron's_potential_energy_at_the_clean_site_over_the_far_atoms'_eV": 0.46, "nearest_atoms": "3 Si at 1.75–1.81 Å", "ang_off_its_site": 2.19, "host_atoms_that_moved_over_0.3_bonds": 1, "Lowdin_charge_e": -0.95, "moment_added_to_the_cell_muB": 1.0, "guest's_Hirshfeld_moment_muB": 0.04, "shape": "The guest has left its site and is bonded to Si, as when it changes places with a neighbour. The clean site is the one that it has left.", "atoms": ["N 0.00 0.00 0.00", "Si 0.73 0.67 -1.43", "Si -0.36 -1.73 -0.22", "Si 0.66 0.69 1.54", "C -2.24 1.15 1.12", "C 0.50 -2.42 1.33", "C 2.42 0.08 1.55", "C 2.48 0.07 -1.53", "C 0.76 2.56 -1.30", "C -0.15 0.07 -2.96", "C 0.52 -2.43 -1.74", "C -0.24 0.10 3.09", "C 0.75 2.59 1.73", "C -2.21 -2.30 -0.52", "C -1.93 2.54 0.50", "Si 2.31 -1.81 1.41", "Si -0.40 -1.78 2.86"]}, "in_the_perfect_crystal": {"nearest_atoms": "3 Si at 1.78 Å", "ang_off_its_site": 2.16, "host_atoms_that_moved_over_0.3_bonds": 1, "Lowdin_charge_e": -0.95, "moment_added_to_the_cell_muB": 0.0, "charge_correction_eV": 0.07, "shape": "The guest has left its site and is bonded to Si, as when it changes places with a neighbour.", "atoms": ["N 0.00 0.00 0.00", "Si 0.20 -1.77 0.00", "Si -0.67 0.68 1.50", "Si -0.67 0.68 -1.50", "C 2.48 0.89 0.00", "C -2.44 0.09 1.55", "C -2.44 0.09 -1.55", "C -0.65 -2.42 1.54", "C -0.65 -2.42 -1.54", "C -0.62 2.57 1.51", "C -0.62 2.57 -1.51", "C 0.26 0.10 3.03", "C 0.26 0.10 -3.03", "C 1.98 -2.39 0.00", "C 2.87 0.22 1.32", "C 2.87 0.22 -1.32", "C 2.11 2.37 0.00"]}}, "run_times": ["r²SCAN relaxation of the host alone in the dipole's cell, with a search for lower electronic states, in our DFT code (896 atoms): 552 s on 32 vCPUs (AMD EPYC).", "a search of a defect's sites and shapes, with the learned potential PET-MAD, 2 runs (896 atoms): 293 to 453 s each on 16 vCPUs (AMD EPYC, Intel Xeon).", "r²SCAN relaxation of the defect in the dipole's cell, with a search for lower electronic states, in our DFT code, 25 runs (896 atoms): 32 to 106 s each on one H100.", "relaxations with a learned potential, and not DFT, 8 runs (896 atoms): 9 to 19 s each on one shared H100.", "r²SCAN relaxation of the host after the guest has left, in the dipole's cell, with a search for lower electronic states, in our DFT code, 3 runs (896 atoms): 34 to 52 s each on one H100.", "HSE06 single point of the defect in the dipole's cell, with a search for lower electronic states, in our DFT code, 3 runs (896 atoms): 62 to 75 s each on one H100.", "HSE06 single point of the host alone in the dipole's cell, with a search for lower electronic states, in our DFT code (896 atoms): 57 s on one H200.", "r²SCAN relaxation of carriers that the clean core traps, in the dipole's cell, with a search for lower electronic states, in our DFT code, 2 runs (896 atoms): 548 to 551 s each on 32 vCPUs (AMD EPYC).", "HSE06 single point of carriers that the clean core traps, in the dipole's cell, with a search for lower electronic states, in our DFT code (896 atoms): 56 s on one H200.", "dielectric-dependent r²SCAN hybrid single point of the defect in the dipole's cell, with a search for lower electronic states, in our DFT code (896 atoms): 84 s on one H100.", "dielectric-dependent r²SCAN hybrid single point of the host alone in the dipole's cell, with a search for lower electronic states, in our DFT code (896 atoms): 78 s on one H200.", "r²SCAN relaxation of the host alone in the perfect supercell, with a search for lower electronic states, in our DFT code (896 atoms): 455 s on 32 vCPUs (AMD EPYC).", "r²SCAN relaxation of the defect in the perfect supercell, with a search for lower electronic states, in our DFT code, 15 runs (896 atoms): 33 to 74 s each on one H100.", "HSE06 single point of the defect in the perfect supercell, with a search for lower electronic states, in our DFT code, 3 runs (896 atoms): 64 to 81 s each on one H100.", "HSE06 single point of the host alone in the perfect supercell, with a search for lower electronic states, in our DFT code (896 atoms): 61 s on one H200.", "dielectric-dependent r²SCAN hybrid single point of the defect in the perfect supercell, with a search for lower electronic states, in our DFT code (896 atoms): 87 s on one H100.", "dielectric-dependent r²SCAN hybrid single point of the host alone in the perfect supercell, with a search for lower electronic states, in our DFT code (896 atoms): 88 s on one H100."]}